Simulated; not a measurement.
{"film": "hydrogenated amorphous silicon nitride (SiN:H) with 20% H", "guest": "Li", "method": "Plane-wave PAW DFT in our DFT code, at Γ, in fixed periodic cells with one added atom of the guest. Many starts were proposed by a learned potential, and r²SCAN found every structure here, with a cutoff of 330 eV, coarse grids and a held total spin. Energies are single points at those structures, with a free spin and the program's search for lower electronic states, in r²SCAN, r²SCAN+rVV10 and PBEsol at 570 eV, and in HSE06 and DD-PBE0 at 510 eV. (The cutoffs are smooth, and the program's warnings quote their upper ends, 10% higher.) Another method may prefer another site, spin or path than r²SCAN's. DD-PBE0 is PBE0 with 1/ε∞ of exact exchange, here 0.28. A full shell with a wide gap was tested for a magnetic state only in r²SCAN. There is no spin–orbit coupling, and no thermal or zero-point term. A cell's highest filled and lowest empty Kohn–Sham levels are given where they lie at the guest, shifted for its images, which can put them outside the gap.", "cells": "The film is modelled by 5 periodic cells, with no surface, which were chosen from 12 for a low energy and a wide gap. Each was built from chosen groups, with no dangling bond, by Wooten, Winer and Weaire's bond switching on our own rough springs, at a chosen 2.5 g/cm³, so its chemistry is assumed, and a deposited film has more defects. The learned potential PET-MAD-S 1.6 then relaxed each, with or without a brief anneal, and kept whichever of 40 or more local disturbances lowered it, and r²SCAN+rVV10 relaxed it to zero stress. This record uses 4 of them. Once relaxed, the fourth has one twofold N.", "check_against_measurements": "We found no measured energy of solution or charge level to check these against. Ten ions' bonds in silica, two silicate glasses and As₂Se₃ were a mean of 3.7% from those in X-ray absorption, and mostly too long, which missed our mark of 3%. The measured ions have compensating charges nearby, which these lack, and six are in a glass of another composition.", "known_errors": "Cells scatter by a median 0.14 eV, and in 10 trials another seed's first search moved the stablest energy by a mean of 0.15 eV (each about 6% of a typical one), and at worst by 0.65 eV. In cells four times as large, 9 energies at charge +1 moved by a mean of 0.02 eV (about 1%), 16 at +2 by 0.10 eV (2%), and 10 at higher charges by 0.25 eV (5%), and at worst by 0.53 eV. About a tenth of charged sites have a potential that is centred away from the guest, and can be further off. VASP's r²SCAN, at the same structures, differed from 21 energies of solution by a mean of 0.04 eV (1.5%). A search twice as hard found a site over 0.1 eV lower for 16 of 81 charges, and ended that much higher for 3. Real films have rarer and deeper sites, and other defects, than a few small cells do, and their density may differ.", "film_alone": {"atoms_in_a_cell": {"Si": 44, "N": 62, "H": 26}, "density_g_per_cm3": 2.55, "r²SCAN_permittivity_at_Γ_as_a_median_of_three_cells": {"static": 6.71, "optical": 3.53}, "gap_at_Γ_eV": {"r²SCAN": 4.3, "r²SCAN+rVV10": 4.19, "PBEsol": 3.71, "HSE06": 5.17, "DD-PBE0": 6.19}, "flaws_summed_over_these_cells": {"N with 4 bonds": 1, "N with 2 bonds": 1}}, "definitions": "An energy of solution is that of moving one atom from its own crystal (bcc Li, relaxed in each semilocal method on a dense mesh), or from the vacuum, to the lowest site found in a cell. Any electrons go to or from the middle of that method's gap. A real contact sets another Fermi level, and each eV higher adds the charge × 1 eV, so a negative energy needn't mean that the metal dissolves. A charge is the whole cell's, and needn't be the guest's oxidation state. Its images are corrected by Kumagai and Oba's scheme. Charges from 0 to +1 were tried. A learned potential relaxed over 100 starts in a cell, in its voids and its bonds, and at each charge r²SCAN relaxed the lowest few and some others. In cell 4 r²SCAN also started from low sites found there for V, Nb and Ge. The guest replaces no atom, so a slow reaction with the film could end lower. A charge has values only if r²SCAN leaves no loose electron, hole or spin in the film in at least half of the cells, though the film's own bonds may take up or give a pair of electrons. A level under 0 or over the gap lies in a band. Two of the film's atoms count as bonded up to 0.33 Å over their covalent radii's sum, unless both are Si, Ge, B or P and they share two or more N, O or C neighbours. A bond is listed as broken or made only if their distance also changes by over 0.5 Å, and a metal's contacts with metals, Si or Ge aren't listed.", "stablest_charge_at_mid-gap": {"r²SCAN": "+1", "r²SCAN+rVV10": "+1", "PBEsol": "+1", "HSE06": "+1", "DD-PBE0": "+1"}, "its_mean_energy_of_solution_eV": {"from_its_crystal": {"r²SCAN": -1.2, "r²SCAN+rVV10": -1.29, "PBEsol": -1.17}, "from_the_free_atom": {"r²SCAN": -2.78, "r²SCAN+rVV10": -2.92, "PBEsol": -2.85, "HSE06": -2.89, "DD-PBE0": -2.92}}, "references'_moments_μB": {"the_free_atom": 1.0}, "mean_charge_levels_over_the_valence_edge_eV": {"r²SCAN": {"+1/0": 2.69}, "r²SCAN+rVV10": {"+1/0": 2.66}, "PBEsol": {"+1/0": 2.54}, "HSE06": {"+1/0": 3.45}, "DD-PBE0": {"+1/0": 4.0}}, "methods_agree_on": {"the_stablest_charge": true, "the_sign_from_its_crystal": true, "the_sign_from_the_free_atom": true}, "by_charge": {"0": {"mean_from_its_crystal_eV": {"r²SCAN": -0.65, "r²SCAN+rVV10": -0.73, "PBEsol": -0.48}, "mean_from_the_free_atom_eV": {"r²SCAN": -2.23, "r²SCAN+rVV10": -2.35, "PBEsol": -2.16, "HSE06": -2.02, "DD-PBE0": -2.02}, "r²SCAN_lowest_sites": {"cell 2": {"from_its_crystal_eV": 0.01, "film's_bonds_changed": "none", "neighbours_Å": "N 2.04, N 2.11, H 2.15, N 2.35, N 2.53", "guest's_Bader_charge_e": 0.9, "cell's_moment_μB": 1.0, "guest's_Hirshfeld_moment_μB": 0.01, "atoms_within_3.6_Å_of_the_guest_xyz": "N -0.02 0.56 1.97; N 0.62 2.01 -0.16; H -1.34 0.39 -1.63; N 1.95 -0.96 0.91; H -0.26 2.48 -0.33; H 0.12 -2.52 0.13; N 0.56 -1.22 -2.15; Si 1.04 -0.78 2.32; Si -0.34 0.16 -2.70; Si 1.06 2.09 1.64; Si 0.82 -2.63 -1.14; Si 1.67 2.03 -1.50; Si 3.08 0.30 0.45; N 2.84 0.77 -1.18; H 1.43 -1.09 -2.69; N 0.76 1.50 -2.87; N -2.36 -2.31 0.64; Si -1.40 0.74 3.01; H -1.62 -2.93 0.96; N 0.25 -2.25 2.66; N 2.82 1.70 1.40"}, "cell 3": {"from_its_crystal_eV": -0.39, "film's_bonds_changed": "none", "neighbours_Å": "N 2.01, H 2.15, N 2.23, N 2.37", "guest's_Bader_charge_e": 0.91, "cell's_moment_μB": 1.0, "guest's_Hirshfeld_moment_μB": 0.01, "atoms_within_3.6_Å_of_the_guest_xyz": "N -1.13 1.62 -0.39; H 1.09 0.55 -1.76; N -0.11 -0.15 2.22; N -2.22 -0.55 0.61; H -0.80 2.55 -0.16; H 2.61 0.60 0.44; N -1.72 -0.24 -2.14; Si -1.50 -1.16 2.01; Si -2.46 1.10 0.66; Si -2.59 -1.22 -0.93; H 1.20 -1.79 -2.20; Si -1.72 1.61 -2.02; Si 1.41 -0.48 -2.81; Si -0.70 1.36 2.97; N 2.39 -1.61 1.77; N -1.10 -2.73 1.67; Si 1.32 -0.93 2.98; Si 3.33 -0.70 0.56; N -2.10 -2.82 -0.75"}, "cell 4": {"from_its_crystal_eV": -1.76, "film's_bonds_changed": {"broken": {"Si–N": 3, "Si–H": 1}, "made": {"Si–N": 2, "Si–H": 1}}, "neighbours_Å": "N 2.00, N 2.11, N 2.26", "guest's_Bader_charge_e": 0.9, "cell's_moment_μB": 1.0, "guest's_Hirshfeld_moment_μB": 0.06, "highest_filled_level": {"over_the_film's_valence_edge_eV": 1.18, "share_on_the_guest": 0.07}, "atoms_within_3.6_Å_of_the_guest_xyz": "N 1.44 1.39 -0.08; N 0.51 0.28 2.03; N -1.60 -1.43 0.71; H -0.52 0.71 -2.26; N 0.78 -2.34 0.92; H -2.31 -1.32 -0.01; Si 1.89 1.23 1.51; Si 0.81 -1.36 2.32; Si -0.77 -2.90 0.46; Si 1.97 -1.07 -2.05; Si -0.75 1.01 3.00; Si 1.44 2.92 -0.58; H 1.54 -3.01 0.88; Si -0.33 2.08 -2.81; N 0.01 3.19 -1.54; N -2.39 0.46 2.60; Si -2.59 -1.20 2.16"}}}, "+1": {"mean_from_its_crystal_eV": {"r²SCAN": -1.2, "r²SCAN+rVV10": -1.29, "PBEsol": -1.17}, "mean_from_the_free_atom_eV": {"r²SCAN": -2.78, "r²SCAN+rVV10": -2.92, "PBEsol": -2.85, "HSE06": -2.89, "DD-PBE0": -2.92}, "r²SCAN_lowest_sites": {"cell 1": {"charge_correction_in_that_eV": 0.24, "film's_bonds_changed": "none", "neighbours_Å": "N 2.08, N 2.08, N 2.11, N 2.11, N 2.53", "guest's_Bader_charge_e": 0.89, "cell's_moment_μB": 0, "atoms_within_3.6_Å_of_the_guest_xyz": "N -0.27 1.74 1.10; N -2.02 -0.24 -0.44; N 0.63 1.38 -1.47; N 1.22 -1.09 1.33; H 0.38 -1.68 1.35; N 1.54 -1.37 -1.47; Si 0.03 2.62 -0.36; H -0.04 1.51 -2.22; Si 1.61 0.18 -2.27; Si 2.35 -1.59 0.12; Si -1.74 1.19 2.00; Si -2.53 1.44 -0.62; Si -2.06 -1.18 -1.93; N -1.89 -0.62 2.36; H -1.13 -2.80 -0.64; Si 1.15 2.04 2.09; N -1.05 -2.50 -1.60; Si -2.83 -1.19 0.90; N -1.55 2.79 -1.01; N 2.69 1.76 1.10; Si 1.42 -0.63 3.04; Si 0.52 -2.62 -2.20; N 0.70 0.89 3.31"}, "cell 2": {"from_its_crystal_eV": -1.1, "charge_correction_in_that_eV": 0.27, "film's_bonds_changed": "none", "neighbours_Å": "H 1.83, N 2.00, N 2.08, N 2.10", "guest's_Bader_charge_e": 0.89, "cell's_moment_μB": 0, "atoms_within_3.6_Å_of_the_guest_xyz": "H 0.93 1.05 -1.17; N -1.56 1.11 -0.59; N -0.73 -1.69 -0.97; N 1.05 1.11 1.43; H -1.13 1.85 -1.13; H 1.76 0.43 1.67; H -0.02 -2.38 -0.73; Si -0.13 1.34 2.69; Si -2.29 1.83 0.84; Si 1.66 0.86 -2.42; Si -0.59 -1.34 -2.72; N -0.63 -0.27 3.04; Si -2.68 0.34 -1.70; Si -2.33 -2.26 -0.34; H 2.61 -1.97 0.09; N 0.92 -0.57 -3.15; Si 1.83 2.61 1.04; N -1.18 2.52 1.92; Si -2.20 -0.83 2.45; H 0.32 -2.72 2.01; N -2.98 0.43 1.58; N -2.28 -2.33 1.41"}, "cell 3": {"from_its_crystal_eV": -1.16, "charge_correction_in_that_eV": 0.27, "film's_bonds_changed": "none", "neighbours_Å": "N 2.00, H 2.10, N 2.19, N 2.45", "guest's_Bader_charge_e": 0.91, "cell's_moment_μB": 0, "atoms_within_3.6_Å_of_the_guest_xyz": "N -1.24 1.51 -0.46; H 0.96 0.45 -1.81; N -0.19 -0.23 2.17; N -2.29 -0.69 0.54; H -0.93 2.44 -0.23; H 2.56 0.51 0.41; Si -2.56 0.96 0.60; Si -1.55 -1.27 1.96; N -1.81 -0.35 -2.22; Si -2.61 -1.35 -1.00; H 1.07 -1.89 -2.25; Si -1.85 1.50 -2.09; Si 1.29 -0.58 -2.85; Si -0.80 1.27 2.92; Si 1.24 -1.01 2.94; N 2.31 -1.69 1.74; Si 3.26 -0.80 0.53; N -1.12 -2.85 1.67; N -2.32 1.70 2.13; N -1.93 -2.92 -0.76"}, "cell 4": {"from_its_crystal_eV": -1.51, "charge_correction_in_that_eV": 0.18, "film's_bonds_changed": {"broken": {"Si–N": 3, "Si–H": 1}, "made": {"Si–N": 2, "Si–H": 1}}, "neighbours_Å": "N 2.01, N 2.05, N 2.22", "guest's_Bader_charge_e": 0.91, "cell's_moment_μB": 0, "atoms_within_3.6_Å_of_the_guest_xyz": "N 1.60 1.20 -0.20; N 0.66 0.15 1.93; N -1.45 -1.57 0.59; H -0.35 0.53 -2.30; H -2.18 -1.48 -0.12; Si 2.05 1.07 1.39; N 0.95 -2.45 0.76; Si 0.97 -1.50 2.20; Si -0.60 0.87 2.91; Si -0.60 -3.03 0.35; Si 1.60 2.74 -0.70; N -2.23 0.31 2.49; N 0.16 3.02 -1.62; Si -0.20 1.90 -2.87; Si -2.43 -1.35 2.05"}}}}, "doubts": ["Some of these results are doubtful; see the notes after them."], "notes_on_the_results": {"doubts": ["At charge 0 in cell 2, in PBEsol, an electron lies in the film, away from the guest.", "At charge 0 in cell 2, in r²SCAN, r²SCAN+rVV10, HSE06 and DD-PBE0, much of the spin lies in the film, away from the guest.", "At charge 0 in cell 2, the film ends 0.29 eV lower in r²SCAN once the guest is taken out again, and that gain isn't counted.", "At charge 0 in cell 3, in r²SCAN, r²SCAN+rVV10, PBEsol and HSE06, an electron lies in the film, away from the guest.", "At charge 0 in cell 3, in DD-PBE0, much of the spin lies in the film, away from the guest.", "At charge +1 in cell 2, the film ends 0.28 eV lower in r²SCAN once the guest is taken out again, and that gain isn't counted.", "At charge +1 in cell 4, the guest binds to or undoes a flaw of the cell's own (N with 2 bonds), which may hold some of the charge, and may be rarer in a real film."]}, "run_times": ["the guest's starting places, by geometry alone, 4 runs: 10 to 12 s each on 4 vCPUs (AMD EPYC).", "relaxations with a learned potential, and not DFT, 16 runs (133 atoms): 8 to 37 s each on one shared H100.", "relaxations at each charge, in r²SCAN at the searches' cutoff, in our DFT code, 4 runs (133 atoms): 452 to 948 s each on 8 vCPUs (AMD EPYC, Intel Xeon).", "relaxations at each charge, in r²SCAN at the searches' cutoff, in our DFT code, 5 runs (133 atoms): 46 to 284 s each on 4 vCPUs (AMD EPYC, AMD EPYC 9755).", "single points in r²SCAN, then r²SCAN+rVV10, then PBEsol, with the search for lower states, in our DFT code, 12 runs (132 to 133 atoms): 40 to 424 s each on 8 vCPUs (AMD EPYC, Intel Xeon).", "single points in HSE06, then DD-PBE0, with the search for lower states, in our DFT code, 10 runs (132 to 133 atoms): 13 to 40 s each on one H200.", "relaxations of the film with the guest taken out, in r²SCAN at the searches' cutoff, in our DFT code, 6 runs (132 atoms): 122 to 346 s each on 4 vCPUs (AMD EPYC, Intel Xeon).", "single points in r²SCAN, with the search for lower states, in our DFT code, 4 runs (132 atoms): 63 to 107 s each on 8 vCPUs (AMD EPYC).", "single points in HSE06, then DD-PBE0, with the search for lower states, in our DFT code, 2 runs (133 atoms): 14 to 41 s each on one H100.", "the free atom in r²SCAN, in our DFT code (1 atoms): 29 s on 8 vCPUs (AMD EPYC).", "the free atom in r²SCAN+rVV10, in our DFT code (1 atoms): 35 s on 8 vCPUs (AMD EPYC).", "the free atom in PBEsol, in our DFT code (1 atoms): 17 s on 8 vCPUs (AMD EPYC).", "the free atom in HSE06, in our DFT code (1 atoms): 22 s on 8 vCPUs (AMD EPYC).", "the free atom in DD-PBE0, in our DFT code (1 atoms): 23 s on 8 vCPUs (AMD EPYC).", "the guest's own crystal, relaxed in r²SCAN, in our DFT code (1 atoms): 8 s on 8 vCPUs (AMD EPYC).", "the guest's own crystal, relaxed in r²SCAN+rVV10, in our DFT code (1 atoms): 10 s on 8 vCPUs (AMD EPYC).", "the guest's own crystal, relaxed in PBEsol, in our DFT code (1 atoms): 7 s on 8 vCPUs (AMD EPYC)."]}